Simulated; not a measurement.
{"formula": "Ni11In5", "space_group": "P2/m", "property": "relaxed structure and formation energy", "method": {"name": "r²SCAN", "program": "dft", "known_error": "On magnetic metals in our tests, it missed measured formation enthalpies by 0.08 eV per atom and volumes by 2% on average. Its competing phases and elements may have used any of our builds. Put on one zero, their energies agreed within 0.13 meV per atom in nine of ten, but about one magnetic run in fifty ended in another state."}, "notes": ["A learned potential took the relaxation's first steps, and DFT finished it. No distortion of lower symmetry was looked for, except any that an order of spins or orbitals brings, so the crystal may be unstable against one.", "The hull is built from a list of measured and predicted phases of these elements, in the same method. Most of those were relaxed by a learned potential and then loosely by DFT, which in a few left the potential's cell as it was.", "In our tests the cohesive energies of 22 transition metals missed by 0.4 eV per atom on average, and a compound carries its elements' errors in proportion.", "The states at the Fermi level are averaged over about 0.1 eV.", "A label such as Ni1 counts that element's sites, in the structure's order.", "The formation energy is relative to ferromagnetic fcc Ni and tetragonal In.", "Our list of phases has no other structure of this formula, so none was compared."], "caution": "Some of these results are doubtful; see the notes after them.", "structure": {"cell": {"a": 5.262, "b": 3.826, "c": 10.567, "beta": 93.49}, "sites": [["Ni", "1a", 0, 0, 0], ["Ni", "1c", 0, 0, 0.5], ["Ni", "1d", 0.5, 0, 0], ["Ni", "2m", 0.0299, 0, 0.2449], ["Ni", "2m", 0.4721, 0, 0.7574], ["Ni", "2n", 0.238, 0.5, 0.8825], ["Ni", "2n", 0.278, 0.5, 0.3726], ["In", "1g", 0.5, 0, 0.5], ["In", "2n", 0.2053, 0.5, 0.6414], ["In", "2n", 0.2632, 0.5, 0.1251]], "relaxed_in": "r²SCAN", "before_relaxation": {"source": "a guess, made by putting other elements into another crystal's structure, and relaxing or resizing it with learned potentials", "space_group": "P2/m", "cell": {"a": 5.282, "b": 3.806, "c": 10.59, "beta": 92.54}, "sites": [["Ni", "1a", 0, 0, 0], ["Ni", "1c", 0, 0, 0.5], ["Ni", "1d", 0.5, 0, 0], ["Ni", "2m", 0.031, 0, 0.2439], ["Ni", "2m", 0.4707, 0, 0.7571], ["Ni", "2n", 0.2358, 0.5, 0.8824], ["Ni", "2n", 0.278, 0.5, 0.3728], ["In", "1g", 0.5, 0, 0.5], ["In", "2n", 0.2039, 0.5, 0.6417], ["In", "2n", 0.2656, 0.5, 0.1247]]}}, "values": {"formation_energy_eV_per_atom": -0.041, "energy_above_hull_meV_per_atom": 98, "cohesive_energy_eV_per_atom": 3.99, "band_gap_eV": 0.0, "states_at_fermi_level_per_eV_per_atom": 0.62, "unenhanced_sommerfeld_coefficient_mJ_per_K2_per_mol_of_atoms": 1.46, "density_g_per_cm3": 9.54, "volume_Å3_per_atom": 13.27, "magnetic_order": "antiferromagnetic", "kind_of_order_is_decided_in_this_method": false, "net_moment_μB_per_formula_unit": 0.0, "dimensions_of_bonding": 3, "is_polar": false, "nearest_neighbours_Å": {"Ni–In": 2.54, "Ni–Ni": 2.56}, "neighbours": {"Ni1 and Ni3": "8 Ni at 2.56 to 2.64 Å and 4 In at 2.67 to 2.68 Å [cuboctahedron]", "Ni2": "6 In (4 at 2.62 and 2 at 2.63 Å) and 6 Ni (2 at 2.71 and 4 at 2.80 Å) [cuboctahedron]", "Ni4": "8 Ni at 2.58 to 2.71 Å and 4 In (2 at 2.61 and 2 at 2.64 Å) [cuboctahedron]", "Ni5": "7 Ni at 2.56 to 2.74 Å and 5 In (4 at 2.63 and 1 at 2.73 Å) [cuboctahedron]", "Ni6": "4 In (1 at 2.54, 1 at 2.56 and 2 at 2.63 Å) and 8 Ni at 2.63 to 2.69 Å [cuboctahedron]", "Ni7": "6 In at 2.54 to 2.89 Å and 6 Ni (2 at 2.64, 2 at 2.74 and 2 at 2.80 Å) [cuboctahedron]", "In1": "8 Ni (4 at 2.58, 2 at 2.63 and 2 at 2.73 Å) and 4 In at 2.93 Å [cuboctahedron]", "In2": "10 Ni at 2.54 to 2.89 Å and 2 In at 2.93 Å [cuboctahedron]", "In3": "12 Ni at 2.56 to 2.68 Å [cuboctahedron]"}, "lowest_mixture_of_other_formulas": [{"formula": "NiIn", "space_group": "P6/mmm", "share_of_atoms": 0.625, "formation_energy_eV_per_atom": -0.222, "structure_is_from": "the Materials Project"}, {"formula": "Ni", "share_of_atoms": 0.375}], "energy_above_that_mixture_meV_per_atom": 98}, "notes_on_the_results": {"notes": ["The relaxed crystal is itself among the listed phases, one built by analogy with a form of Pt₁₁In₅.", "The magnetic order is undecided, since the lowest states are too close to rank with confidence. DFT often gives a metal weak moments that the real one lacks, so this one's may not be real."]}, "run_times": {"relaxation_and_ground_state": ["The learned potential PET-OMat, first guess at the structure, which DFT may not use (16 atoms): 8 s on 4 vCPUs (Intel Xeon).", "r²SCAN single point, 2 runs (16 atoms): 27 s (168 k-points, light settings) and 43 s (48 k-points, spin-polarised) on 4 vCPUs (Intel Xeon).", "r²SCAN single point, 18 runs (spin-polarised): from 10 s (16 atoms, 192 k-points, light settings) to 2.2 min (32 atoms, 90 k-points, light settings) on 16 vCPUs, summing to 15 min.", "r²SCAN relaxation (16 atoms, 180 k-points, spin-polarised, 5 steps): 40 s on 16 vCPUs (Intel Xeon).", "r²SCAN single point, 11 runs (spin-polarised, light settings): from 2.7 min (32 atoms, 90 k-points) to 64 min (32 atoms, 96 k-points) on 16 vCPUs (Intel Xeon), summing to 3.8 h.", "r²SCAN single point with band energies (32 atoms, 220 k-points, bands at 168 k-points, spin-polarised): 4.3 min on 16 vCPUs (Intel Xeon).", "Together these used 67 vCPU-hours."]}}